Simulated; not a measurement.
{"formula": "Rb2KLuCl6", "space_group": "Fm-3m", "property": "refractive index and optical absorption", "method": {"name": "r²SCAN+rVV10 by independent particles, moved to HSE06's gap, without excitons, local fields, phonons or spin–orbit coupling", "program": "dft", "known_error": "In our tests on 54 crystals with direct gaps over 1.2 eV, it missed the refractive index measured below the gap by 3% on average, while Abbe numbers were about a quarter too high, and absorption near the edge was often only half the measured."}, "notes": ["The onsets rest on HSE06's gap, which is too narrow in such halides, and leave out excitons, which lower a real edge and so take back part of that error. In our tests on five, that gap lay from 1.5 eV under the measured edge of absorption to 0.3 above it.", "The remaining notes are on the crystal's structure and ground state.", "The gap of a halide in r²SCAN+rVV10 is typically 25 to 35% too narrow, by our tests."], "structure": {"cell": {"a": 10.907}, "sites": [["Rb", "8c", 0.25, 0.25, 0.25], ["K", "4a", 0, 0, 0], ["Lu", "4b", 0.5, 0.5, 0.5], ["Cl", "24e", 0.2656, 0, 0]], "relaxed_in": "r²SCAN+rVV10", "starting_structure": "a calculated one from the Materials Project"}, "values": {"refractive_index_at_long_wavelengths": 1.61, "electronic_permittivity": 2.61, "refractive_index_at_589_nm": 1.63, "abbe_number": 44, "onset_of_direct_absorption_at_1_per_μm_eV": 6.41, "onset_above_band_gap_eV": 0.18, "onset_of_direct_absorption_at_10_per_μm_eV": 6.97, "direct_absorption_at_589_nm_per_μm": 0, "efficiency_of_an_ideal_solar_cell_0.5_μm_thick_by_direct_absorption_percent": 0.0}, "ground_state": {"method": "r²SCAN+rVV10", "program": "dft", "energy_above_hull_meV_per_atom": 48, "magnetic_order": "none"}, "notes_on_the_results": {"notes": ["Every transition is moved up by 0.70 eV, which makes the least direct gap 6.23 eV, as in HSE06. That is also its band gap.", "The transition across r²SCAN+rVV10's least direct gap, at Γ, is forbidden or nearly so: its Kane energy 2|p|²/m is under 0.01 eV. The first transition at that point whose mean Kane energy is 1 eV or more lies 0.15 eV higher.", "Up to 13 eV, the mean ε₂, smoothed by 0.1 eV, has peaks of 4.1 at 7.5 eV, 3.1 at 9.2 eV, 4.4 at 9.9 eV and 4.2 at 11.0 eV."]}, "run_times": {"this_property": ["HSE06 single point with band energies (10 atoms, 16 k-points, bands at 2 k-points): 26 s on 16 vCPUs (Intel Xeon).", "r²SCAN+rVV10 single point with independent-particle optics (10 atoms, 4×4×4 k-mesh, 114 bands, k·p interpolation between the k-points): 23 s on 4 vCPUs (Intel Xeon).", "r²SCAN+rVV10 single point with independent-particle optics (10 atoms, 4×4×4 k-mesh, 1 k-point for the optics, 40 empty bands): 16 s on 4 vCPUs (Intel Xeon).", "Together these used 9.5 vCPU-minutes."]}}